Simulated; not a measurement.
{"formula": "InSn2Bi", "space_group": "P4/mmm", "property": "relaxed structure and formation energy", "method": {"name": "r²SCAN+rVV10", "program": "dft", "known_error": "On compounds with a large volume per atom in our tests, it missed measured formation enthalpies by 0.06 eV per atom and volumes by 1.7% on average. Its competing phases and elements may have used one too. Put on one zero, their energies agreed within 0.13 meV per atom in nine of ten, but about one magnetic run in fifty ended in another state."}, "notes": ["A learned potential took the relaxation's first steps, and DFT finished it. No distortion of lower symmetry was looked for, except any that an order of spins or orbitals brings, so the crystal may be unstable against one.", "The values with spin–orbit coupling rest on a further run, with no atom moved. All the others leave it out.", "The hull is built from a list of measured and predicted phases of these elements, in the same method. Most of those were relaxed by a learned potential and then loosely by DFT, which in a few left the potential's cell as it was.", "Without spin–orbit coupling, which lowers free atoms of Tl, Pb, Bi and Po, the cohesive energy is too high.", "The formation energy is relative to fcc In, grey Sn and rhombohedral Bi.", "Our list of phases has no other structure of this formula, so none was compared."], "caution": "Some of these results are doubtful; see the notes after them.", "structure": {"cell": {"a": 4.809, "c": 4.833}, "sites": [["In", "1a", 0, 0, 0], ["Sn", "2e", 0, 0.5, 0.5], ["Bi", "1c", 0.5, 0.5, 0]], "relaxed_in": "r²SCAN+rVV10", "before_relaxation": {"source": "a calculated one from the Alexandria database", "space_group": "P4/mmm", "cell": {"a": 5.214, "c": 4.25}, "sites": [["In", "1a", 0, 0, 0], ["Sn", "2e", 0, 0.5, 0.5], ["Bi", "1c", 0.5, 0.5, 0]]}}, "values": {"formation_energy_eV_per_atom": 0.142, "energy_above_hull_meV_per_atom": 162, "cohesive_energy_eV_per_atom": 2.89, "band_gap_eV": 0.0, "states_at_fermi_level_per_eV_per_atom": null, "unenhanced_sommerfeld_coefficient_mJ_per_K2_per_mol_of_atoms": null, "density_g_per_cm3": 8.34, "volume_Å3_per_atom": 27.94, "magnetic_order": "none", "formation_energy_with_spin_orbit_eV_per_atom": 0.146, "band_gap_with_spin_orbit_eV": 0.0, "states_at_fermi_level_with_spin_orbit_per_eV_per_atom": null, "dimensions_of_bonding": 3, "is_polar": false, "nearest_neighbours_Å": {"In–Bi": 3.4, "Sn–Sn": 3.4}, "neighbours": {"In": "4 Bi at 3.40 Å and 8 Sn at 3.41 Å [cuboctahedron]", "Sn": "4 Sn at 3.40 Å, 4 In at 3.41 Å and 4 Bi at 3.41 Å [cuboctahedron]", "Bi": "4 In at 3.40 Å and 8 Sn at 3.41 Å [cuboctahedron]"}, "lowest_mixture_of_other_formulas": [{"formula": "InBi", "space_group": "F-43m", "share_of_atoms": 0.5, "formation_energy_eV_per_atom": -0.04, "structure_is_from": "the Materials Project"}, {"formula": "Sn", "share_of_atoms": 0.5}], "energy_above_that_mixture_meV_per_atom": 162}, "notes_on_the_results": {"notes": ["The crystal's relaxation moved far from the starting structure.", "The InBi in the mixture lies 13 meV per atom below a measured form, which is in space group P4/nmm (COD 9008957).", "No moments survive from a start with parallel spins.", "No value is given for the states at the Fermi level or the Sommerfeld coefficient, since the k-mesh may be too coarse for them."]}, "run_times": {"relaxation_and_ground_state": ["The learned potential PET-MAD, first guess at the structure, which DFT may not use (4 atoms): 13 s on 4 vCPUs (AMD EPYC).", "r²SCAN+rVV10 single point, 3 runs (4 atoms): from 6 s (250 k-points, light settings) to 9 s (5×5×5 k-mesh, spin-polarised) on 4 vCPUs (AMD EPYC), summing to 23 s.", "r²SCAN+rVV10 relaxation, 2 runs (4 atoms, 320 k-points): 10 s (2 steps) and 26 s (11 steps) on 4 vCPUs (AMD EPYC).", "r²SCAN+rVV10 relaxation (4 atoms, 1,936 k-points, 7 steps): 18 s on 16 vCPUs (AMD EPYC).", "r²SCAN+rVV10 single point with band energies (4 atoms, 392 k-points, bands at 193 k-points): 11 s on 4 vCPUs (AMD EPYC).", "r²SCAN+rVV10 single point with density of states (4 atoms, 1,296 k-points): 18 s on 4 vCPUs (AMD EPYC).", "r²SCAN+rVV10+SOC single point with density of states (4 atoms, 1,296 k-points): 17 s on 16 vCPUs (AMD EPYC).", "Together these used 16 vCPU-minutes."]}}